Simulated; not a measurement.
{"formula": "Ba2MgBi2", "space_group": "Cmc2_1", "property": "point defect", "of": {"defect": "V on Mg's site"}, "method": {"name": "HSE06 supercell at one k-point, with the atoms held where r²SCAN+rVV10 left them after a search in PBEsol, and corrected for its size", "program": "VASP 6.6.1, with our DFT code for the band gap and the permittivities, and pydefect 0.10.1 for the correction", "known_error": "Twelve levels of V to Ni in five semiconductors, none an oxide or halide, lay 0.2 eV too near the valence band on average and up to 0.75."}, "notes": ["Charges from +3 to −3 were calculated, in a supercell of 50 atoms whose images lie 12.9 Å apart. There, at one mean-value k-point, away from Γ, VASP relaxed 39 defect structures with PBEsol, and then, with r²SCAN+rVV10, the best at each charge that the defect held. A relaxation stops, often at its first step in the second functional, once it is predicted to gain under 4 meV more in the first or 8 meV in the second, and that gain is counted. One that runs out of steps may have up to 50 meV left. The size correction (after Kumagai and Oba) uses a static permittivity of 16.1 to 16.4 by axis.", "Where V has a partly filled d or f shell, its levels are less sure, since its structures and spins come from semilocal functionals, and a hybrid too can misplace such a shell.", "Only the nearest neighbours are listed, so longer bonds may be left out.", "The remaining notes are on the crystal's structure and ground state.", "The ground state's two gaps alone don't show whether spin–orbit coupling has inverted the bands.", "Without spin–orbit coupling, the gap in r²SCAN+rVV10 of a compound of Pb, Bi or Po can be far wider than the real one, as it is in PbTe and Bi₂Te₃.", "With spin–orbit coupling a gap in r²SCAN+rVV10 is usually too narrow, unless the bands are inverted, so it needn't be nearer the real one than the gap without."], "caution": "Some of these results are doubtful; see the notes after them.", "values": {"host_band_gap_eV": 0.95, "stable_charges": [0, -1], "transition_levels": [{"charges": "0/-1", "above_valence_band_eV": 0.95, "below_conduction_band_eV": 0.0}]}, "structure": {"cell": {"a": 4.996, "b": 18.659, "c": 8.538}, "sites": [["Ba", "4a", 0, 0.0325, 0], ["Ba", "4a", 0, 0.205, 0.3254], ["Mg", "4a", 0, 0.4076, 0.148], ["Bi", "4a", 0, 0.1686, 0.7278], ["Bi", "4a", 0, 0.4372, 0.7929]], "relaxed_in": "r²SCAN+rVV10", "starting_structure": "a calculated one from the Open Quantum Materials Database"}, "ground_state": {"method": "r²SCAN+rVV10", "program": "our DFT code", "energy_above_hull_meV_per_atom": 0, "magnetic_order": "none"}, "notes_on_the_results": {"notes": ["VASP then ran HSE06 on six of the defect's structures and on the perfect cell, with the atoms held. Those are the states that were stable in r²SCAN or might become so, with any other spin that lay lowest in PBEsol but that neither of the two could hold, and the hybrid hasn't tested any other charge. The valence-band top is the perfect cell's highest level, moved by r²SCAN's step from its k-point to the true top, and the gap of 1.0 eV is HSE06's by our DFT code. These values leave out spin–orbit coupling, which narrows the ground state's gap by 0.42 eV.", "As the Fermi level rises through the gap, the defect's charge goes from 0 to −1. (0/−1) lies 0.95 eV above the valence-band top and 0.00 eV below the conduction-band bottom. No positive state was found to be stable in the gap (though the crossing (+1/0) lies only 0.07 eV inside the valence band).", "Counting from the valence-band top, the study from r²SCAN+rVV10's energies, in the same gap, has (+1/0) at 0.19 eV; (0/−1) at 0.94 eV.", "At a charge of 0, with three unpaired electrons and 92% of the atoms' spin on one V, it has 4 Bi at 2.88 to 3.07 Å, where Mg had 4 Bi at 2.95 to 3.15 Å. At a charge of −1, with four unpaired electrons and 90% of the atoms' spin on one V, it has 4 Bi at 2.95 to 3.18 Å and 2 Ba at 3.55 Å, where Mg had 4 Bi at 2.95 to 3.15 Å and 2 Ba at 3.64 Å.", "In HSE06 some of the charge is in a band at a charge of −3, so that state is left out.", "The level (0/−1) lies so near the conduction-band bottom that the charge −1 may not be stable.", "Another form of this crystal is 3 meV per atom lower, so this one may be unstable to a distortion that this supercell can't hold."]}, "run_times": {"this_property": ["Our DFT code, r²SCAN single point, 2 runs (10 atoms): 17 s (24 k-points) and 34 s (144 k-points) on 4 vCPUs (AMD EPYC).", "Our DFT code, r²SCAN single point with band energies (10 atoms, 60 k-points, bands at 102 k-points): 25 s on 16 vCPUs (AMD EPYC).", "Our DFT code, r²SCAN single point with band energies (10 atoms, 60 k-points, bands at 11 k-points): 23 s on 4 vCPUs (AMD EPYC).", "Our DFT code, HSE06 single point with band energies (10 atoms, 48 k-points, bands at 2 k-points): 2.0 min on 32 vCPUs (AMD EPYC).", "Our DFT code, r²SCAN single point with band energies (10 atoms, 48 k-points, bands at 4 k-points): 14 s on 4 vCPUs (Intel Xeon).", "Our DFT code, r²SCAN DFPT Γ-point phonons, permittivity and Born charges with their ground state (10 atoms, 60 k-points, 540-point k-mesh for the density and further k-points of its own for the field's response): 3.2 min on 16 vCPUs (AMD EPYC).", "pydefect, finite-size charge corrections, 47 runs: 1 to 3 s each on 4 vCPUs, summing to 1.7 min.", "Its runs, timed or not, include those on the perfect crystal, and the semilocal search for the defect's structures."]}}